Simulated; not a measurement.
{"formula": "TaNb2MoCo2", "space_group": "Fmm2", "property": "plasma frequency and Fermi velocity", "method": {"name": "r²SCAN", "program": "The DFT code and BoltzTraP2 26.3.1", "known_error": "In our tests on 28 metals, its plasma frequencies missed the measured ones by 13% in the median and were mostly too high, most of all in the magnets Fe and FeSn, at 1.7 and 2.6 times the measured."}, "notes": ["BoltzTraP2 interpolated the bands from 2744 irreducible k-points. The sums over the Fermi surface are at 300 K, without spin–orbit coupling. The plasma frequency is Drude's, unscreened. All electrons are taken to have one mean free path λ, which isn't calculated. Correlations that make electrons heavier are left out.", "The remaining notes are on the crystal's structure and ground state.", "r²SCAN puts the magnetic metals Cr, Fe and Co too low in energy beside many of their compounds, so one that has been made can seem unstable, most of all where that element is among its competing phases."], "structure": {"cell": {"a": 4.923, "b": 8.554, "c": 8.527}, "sites": [["Ta", "4a", 0, 0, 0], ["Nb", "8c", 0, 0.1602, 0.3413], ["Mo", "4a", 0, 0, 0.6813], ["Co", "8b", 0.25, 0.25, 0.0916]], "relaxed_in": "r²SCAN", "starting_structure": "a calculated one, made by putting other elements into a structure from the Materials Project or the Crystallography Open Database and relaxing it with the learned potential PET-OMat"}, "values": {"plasma_frequency_eV": 3.07, "rms_fermi_velocity_1e5_m_per_s": 2.59, "resistivity_times_mean_free_path_1e-16_ohm_m2": 14.4, "lowest_plasma_frequency_eV": 2.9, "highest_plasma_frequency_eV": 3.24, "resistivity_times_mean_free_path_along_best_axis_1e-16_ohm_m2": 13.2, "resistivity_times_mean_free_path_along_worst_axis_1e-16_ohm_m2": 16.0}, "ground_state": {"method": "r²SCAN", "program": "dft", "energy_above_hull_meV_per_atom": 82, "magnetic_order": "none"}, "notes_on_the_results": {"notes": ["The plasma frequency is 3.24 eV along c, 3.06 along a and 2.90 along b, with a root mean square of 3.07. On their own k-mesh, these sums have 0.80 states per eV and atom at the Fermi level.", "The resistivity times λ is 13.2 × 10⁻¹⁶ Ω m² along c, 14.3 along a and 16.0 along b, with a harmonic mean of 14.4."]}, "run_times": {"this_property": ["r²SCAN single point with band energies, 4 runs (6 atoms, 8×8×8 k-mesh): from 20 s (bands at 136 k-points) to 44 s (bands at 320 k-points) on 4 vCPUs (AMD EPYC), summing to 2.3 min.", "r²SCAN single point with band energies, 4 runs (6 atoms, 8×8×8 k-mesh): from 13 s (bands at 428 k-points) to 21 s (bands at 1,372 k-points) on 16 vCPUs (AMD EPYC), summing to 73 s.", "BoltzTraP2, band interpolation and Boltzmann transport, 4 runs (6 atoms): from 5 s (5 bands, 136 irreducible k-points) to 50 s (6 bands, 2,744 irreducible k-points) on 4 vCPUs (AMD EPYC), summing to 69 s.", "Together these used 33 vCPU-minutes."]}}